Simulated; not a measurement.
{"formula": "K2PdBr4", "space_group": "P4/mmm", "property": "surface energy and band edges", "of": {"face": "(1 0 0)", "termination": "half a plane of K, with 2 Br at 1.95 Å beneath it as cut"}, "method": {"name": "r²SCAN+rVV10 on a slab, with HSE06 for the band edges that are marked so", "program": "dft", "known_error": "In our tests on ten faces, ionisation energies were on average 0.4 eV off in HSE06 and 0.8 in r²SCAN, and up to 1.1 and 1.7 too low (MgO), and seven faces' affinities 0.3 and 0.4 eV off on average, and up to 0.9 and 1.2; the surface energy is untested."}, "notes": ["The cut leaves half of one plane on each side, and a face that ends in a whole plane can have very different values.", "The cut breaks 12.9 K–Br (3.35 Å) bonds per nm², for the two new faces together.", "The slab is bare and stoichiometric. A learned potential (PET-OMat) chose its cut and starting positions, from which r²SCAN+rVV10 relaxed it, with its middle held. A reconstruction may have been missed.", "The remaining notes are on the crystal's structure and ground state.", "In our tests on compounds of Rh, Ir, Pd, Pt or Au with oxygen or a halogen, the gap in r²SCAN+rVV10 was typically 30 to 50% narrower than HSE06's, which may itself be too wide."], "values": {"surface_energy_J_per_m2": 0.24, "ionisation_energy_eV": 4.78, "electron_affinity_eV": 3.44, "ionisation_energy_hse06_eV": 5.52, "electron_affinity_hse06_eV": 3.03, "gap_at_face_eV": 1.34, "tensile_surface_stress_averaged_over_directions_N_per_m": -0.1, "outer_atoms_move_out_from_slab_middle_A": {"K": -0.53}}, "structure": {"cell": {"a": 7.362, "c": 4.205}, "sites": [["K", "2e", 0, 0.5, 0.5], ["Pd", "1a", 0, 0, 0], ["Br", "4j", 0.2358, 0.2358, 0]], "relaxed_in": "r²SCAN+rVV10", "starting_structure": "a measured one from the Crystallography Open Database", "slab": {"atoms": 42, "thickness_A": 22.1, "surface_cell": {"a": 7.36, "b": 8.41, "gamma": 90.0}}}, "ground_state": {"method": "r²SCAN+rVV10", "program": "dft", "energy_above_hull_meV_per_atom": 0, "magnetic_order": "none"}, "run_times": {"this_property": ["The learned potential PET-OMat, first guess at the structure, which DFT may not use (7 atoms): 9 s on 4 vCPUs (AMD EPYC).", "The learned potential PET-OMat, screening and relaxations of candidate slabs, 3 runs (at most 128 atoms): from 43 s (1 face) to 4.4 min (11 faces) on 16 vCPUs (AMD EPYC), summing to 6.0 min.", "r²SCAN+rVV10 relaxation in a fixed cell, 6 runs (cell with vacuum): from 11 s (28 atoms, 4 k-points, 4 steps) to 27 s (42 atoms, 4 k-points, 4 steps) on 16 vCPUs (AMD EPYC), summing to 2.0 min.", "r²SCAN+rVV10 single point, 7 runs (cell with vacuum): from 13 s (28 atoms, 9 k-points) to 33 s (56 atoms, 6 k-points) on 16 vCPUs, summing to 2.5 min.", "r²SCAN+rVV10 single point, 5 runs: from 8 s (7 atoms, 72 k-points) to 33 s (28 atoms, 4 k-points, cell with vacuum) on 4 vCPUs (AMD EPYC), summing to 99 s.", "r²SCAN+rVV10 single point with band energies, 3 runs (cell with vacuum): from 29 s (42 atoms, 9 k-points, bands at 16 k-points) to 53 s (56 atoms, 6 k-points, bands at 14 k-points) on 16 vCPUs (AMD EPYC), summing to 1.9 min.", "r²SCAN+rVV10 single point with band energies, 2 runs (7 atoms, bands at 1 k-point): 6 s (45 k-points) and 7 s (64 k-points) on 4 vCPUs (AMD EPYC).", "HSE06 single point (7 atoms, 64 k-points): 17 s on 16 vCPUs (AMD EPYC).", "HSE06 single point, 3 runs (4 k-points, cell with vacuum): from 47 s (28 atoms) to 83 s (42 atoms) on 16 vCPUs (AMD EPYC), summing to 3.0 min.", "Together these used 4.3 vCPU-hours.", "These runs were for 3 cuts of its faces together."]}}